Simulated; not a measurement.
{"formula": "Rb2UPo3", "space_group": "C2/m", "property": "altermagnetism and spin splitting", "method": {"name": "r²SCAN+rVV10", "program": "dft", "known_error": "Its classing of a given order agreed with a second analysis for all 137 antiferromagnets in our tests, so it is as sure as the calculated order and structure."}, "notes": ["These values belong to the calculated collinear order, which may well not be the real one, and another order would have others.", "The values leave out spin–orbit coupling.", "The remaining notes are on the crystal's structure and ground state.", "Nearly all the compounds of Po from which the hull is built are copies of like elements' compounds, so a missing competing phase is likelier than usual.", "A partly filled 5f shell has several states in r²SCAN, and a calculation can end in one that is up to 0.1 eV per atom above the lowest, with another gap and another ranking of the magnetic orders.", "The moments on uranium are the spins alone, without the orbital moment, which opposes the spin and is usually as large or larger. The real moments on uranium, and their order, may be quite different, or they may vanish.", "Without spin–orbit coupling, the gap in r²SCAN+rVV10 of a compound of Pb, Bi or Po can be far wider than the real one, as it is in PbTe and Bi₂Te₃.", "r²SCAN+rVV10 can choose the wrong magnetic order, or give one to a crystal that really has none."], "caution": "The crystal's structure or ground state is in some doubt; see the notes after the results.", "values": {"is_altermagnet": false, "largest_spin_moment_within_a_sphere_μB": 2.38}, "structure": {"cell": {"a": 8.314, "b": 14.358, "c": 9.048, "beta": 107.93}, "sites": [["Rb", "2a", 0, 0, 0], ["Rb", "2d", 0, 0.5, 0.5], ["Rb", "4g", 0, 0.3488, 0], ["U", "4h", 0, 0.1683, 0.5], ["Po", "4i", 0.1979, 0, 0.7054], ["Po", "8j", 0.2414, 0.1869, 0.2871]], "relaxed_in": "r²SCAN+rVV10", "starting_structure": "a guess, made by putting other elements into another crystal's structure, with its cell estimated from like compounds, by learned potentials and a fit to DFT's volumes"}, "ground_state": {"method": "r²SCAN+rVV10", "program": "dft", "energy_above_hull_meV_per_atom": 0, "magnetic_order": "antiferromagnetic"}, "notes_on_the_results": {"notes": ["In the calculated order, spins are opposed in half of the U–U pairs at 4.77 Å and in none at 4.83 Å. The real crystal's pattern can be another.", "It isn't an altermagnet, since a translation takes one spin's atoms to the other's, which makes the two spins' bands the same at every k-point. None of the orders that were searched is one.", "The remaining notes are on the crystal's structure and ground state.", "The ground state's band edges weren't searched for again with spin–orbit coupling, so its gap with that may be too wide."]}}